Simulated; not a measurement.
{"material": "amorphous Ti₀.₉Zr₀.₁O₂ on GaP", "family": "amorphous insulators on silicon, germanium and other cubic channels", "design": {"channel": "GaP", "host": "Ti", "guest": "Zr", "share": 0.1, "nitrogen": 0}, "what": "one periodic stack of amorphous Ti₀.₉Zr₀.₁O₂ and GaP(001), with two interfaces", "formula": "Ga48Ti36Zr4O92P40", "method": "A stack is periodic, with two abrupt interfaces on GaP(001), and has no native oxide, interlayer, hydrogen or fixed charge. Both of the channel's faces end in Ga. The insulator has just enough extra anions to take the electrons of the faces' cut bonds. The insulator was melted and quenched between the faces by the learned potential PET-MAD, with every mass set to 25 u, under restraints that keep the channel whole, its back bonds free of anions, the anions apart and the film unpolarised. Then r²SCAN relaxed it for up to about eight steps at one k-point, with the channel's inner planes held, and lined up the two sides by the potentials at their atoms. The insulator's edges are medians over 6 cells of the glass alone, which PET-MAD quenched and r²SCAN relaxed. They are from PBE0 with 1/ε∞ of exact exchange, in one snapshot of PET-MAD's zero-point and 300 K vibrations. The channel's edges are HSE06's at r²SCAN's lattice, with the valence edge raised as spin–orbit coupling raises r²SCAN's. The code is our DFT code, but for the channel's lattice and spin–orbit shift and the glass's ε∞, which are VASP's.", "check_against_measurements": {"summary": "This method failed its check, against internal photoemission from one group on 12 channels and photoemission from seven groups on silicon. Between channels, a change in the insulator's conduction edge over the channel's valence edge was 0.68 eV off (root mean square), where 0.5 was allowed and predicting no change gives 0.70. A change of insulator was 0.69 eV off for electrons, against 0.64, and 0.87 for holes, against 0.92. Without silica, both were about twice as far off as predicting no change. Against internal photoemission, the conduction edges of insulators other than silica lay 0.5 eV too low on silicon, on average, and 0.5 eV too high on germanium. Barriers for holes were 0.7 eV too high on average, and Al₂O₃'s and HfO₂'s on silicon 0.9 to 2.3 eV too high. Nine of the alloy channels weren't compared, SiGe among them. The channel's gap, which the barrier for electrons subtracts, is unchecked, as are the density, the permittivity and the bonds.", "properties": {}}, "caveats": ["The potential feels no long-range field, and it sets where the ions near the interface end up, and so the interface's dipole. Melting eight pairs again in r²SCAN moved their mean barriers by up to 0.7 eV, and the standard errors leave that out.", "A stack has a gap if r²SCAN gives it over 0.3 eV at its one k-point. The others are averaged in, and the mean is unsound if they are the majority.", "By our own rule, a cell is partly crystallised if its cations' strongest Bragg peak is over half a perfect crystal's. Glassy ones have 0.15 to 0.4 of it, and some lie between.", "The hybrid's gaps of these glasses can miss those of real films by about 2 eV either way. Silica's is 9.9 eV against a measured 8.9 (Afanas'ev and Stesmans, 2000)."], "this_stack": {"electron_barrier_ev": 0.576, "hole_barrier_ev": 2.022, "r2scan_gap_at_one_k_point_ev": 2.056}, "mean_of_all_stacks": {"electron_barrier_ev": 0.185, "hole_barrier_ev": 2.413, "percent_with_a_gap": 100.0}, "partly_crystallised": false, "strongest_bragg_peak_of_the_cations": 0.296, "mean_atom_of_the_channel_faces": {"bonds_to_insulator_anions": 1.938, "bonds_to_insulator_cations": 0.125, "bonds_along_the_face": 0.0, "share_with_under_four_bonds": 0.062}, "largest_force_left_ev_angstrom": 0.08, "quench_ps": 13.8, "structure_from_learned_potential": {"lattice_angstrom": [[10.9, 0.0, 0.0], [0.0, 10.9, 0.0], [0.0, 0.0, 31.378]], "sites_fractional": [["Ga", 0.0379, 0.0484, 0.443], ["Ga", 0.2706, 0.2583, 0.4335], ["Ga", 0.9724, 0.4591, 0.43], ["Ga", 0.2466, 0.7462, 0.4252], ["Ga", 0.4865, 0.9736, 0.4359], ["Ga", 0.7542, 0.2501, 0.4337], ["Ga", 0.4772, 0.4824, 0.4324], ["Ga", 0.703, 0.7032, 0.4333], ["P", 0.1258, 0.3655, 0.3897], ["P", 0.3845, 0.1207, 0.3921], ["P", 0.1116, 0.8824, 0.3946], ["P", 0.3681, 0.6141, 0.3865], ["P", 0.6192, 0.3679, 0.3911], ["P", 0.8834, 0.123, 0.3933], ["P", 0.624, 0.8661, 0.3918], ["P", 0.8666, 0.6157, 0.3935], ["Ga", 0.9981, 0.2455, 0.3466], ["Ga", 0.2477, 0.999, 0.3494], ["Ga", 0.9931, 0.7493, 0.3498], ["Ga", 0.2424, 0.4933, 0.3455], ["Ga", 0.5008, 0.2456, 0.3469], ["Ga", 0.7533, 0.9971, 0.3497], ["Ga", 0.4966, 0.7474, 0.3468], ["Ga", 0.7442, 0.4953, 0.3476], ["P", 0.125, 0.125, 0.304], ["P", 0.375, 0.375, 0.304], ["P", 0.125, 0.625, 0.304], ["P", 0.375, 0.875, 0.304], ["P", 0.625, 0.125, 0.304], ["P", 0.875, 0.375, 0.304], ["P", 0.625, 0.625, 0.304], ["P", 0.875, 0.875, 0.304], ["Ga", 0.0, 0.0, 0.2605], ["Ga", 0.25, 0.25, 0.2605], ["Ga", 0.0, 0.5, 0.2605], ["Ga", 0.25, 0.75, 0.2605], ["Ga", 0.5, 0.0, 0.2605], ["Ga", 0.75, 0.25, 0.2605], ["Ga", 0.5, 0.5, 0.2605], ["Ga", 0.75, 0.75, 0.2605], ["P", 0.125, 0.375, 0.2171], ["P", 0.375, 0.125, 0.2171], ["P", 0.125, 0.875, 0.2171], ["P", 0.375, 0.625, 0.2171], ["P", 0.625, 0.375, 0.2171], ["P", 0.875, 0.125, 0.2171], ["P", 0.625, 0.875, 0.2171], ["P", 0.875, 0.625, 0.2171], ["Ga", 0.0, 0.25, 0.1737], ["Ga", 0.25, 0.0, 0.1737], ["Ga", 0.0, 0.75, 0.1737], ["Ga", 0.25, 0.5, 0.1737], ["Ga", 0.5, 0.25, 0.1737], ["Ga", 0.75, 0.0, 0.1737], ["Ga", 0.5, 0.75, 0.1737], ["Ga", 0.75, 0.5, 0.1737], ["P", 0.125, 0.125, 0.1303], ["P", 0.375, 0.375, 0.1303], ["P", 0.125, 0.625, 0.1303], ["P", 0.375, 0.875, 0.1303], ["P", 0.625, 0.125, 0.1303], ["P", 0.875, 0.375, 0.1303], ["P", 0.625, 0.625, 0.1303], ["P", 0.875, 0.875, 0.1303], ["Ga", 0.9971, 0.0018, 0.086], ["Ga", 0.2542, 0.2535, 0.0851], ["Ga", 0.008, 0.4935, 0.0847], ["Ga", 0.2463, 0.7531, 0.0875], ["Ga", 0.5021, 0.0001, 0.0867], ["Ga", 0.7538, 0.2489, 0.0874], ["Ga", 0.4948, 0.5041, 0.0861], ["Ga", 0.7489, 0.7521, 0.0853], ["P", 0.1439, 0.3822, 0.0384], ["P", 0.3825, 0.1267, 0.0426], ["P", 0.1188, 0.8708, 0.0433], ["P", 0.374, 0.6383, 0.043], ["P", 0.6174, 0.3651, 0.0441], ["P", 0.8905, 0.1429, 0.0434], ["P", 0.6272, 0.8816, 0.04], ["P", 0.8824, 0.6251, 0.0412], ["Ga", 0.0459, 0.2359, 0.9941], ["Ga", 0.2393, 0.01, 0.004], ["Ga", 0.027, 0.7283, 0.9958], ["Ga", 0.2581, 0.5267, 0.9922], ["Ga", 0.5222, 0.2253, 0.9949], ["Ga", 0.7583, 0.0232, 0.0046], ["Ga", 0.4641, 0.7919, 1.0], ["Ga", 0.7338, 0.5076, 0.0102], ["O", 0.9519, 0.7326, 0.5003], ["O", 0.9201, 0.3796, 0.8614], ["O", 0.183, 0.6294, 0.6384], ["Ti", 0.5834, 0.3825, 0.6689], ["O", 0.0638, 0.1337, 0.8073], ["O", 0.8655, 0.3539, 0.4599], ["O", 0.9091, 0.197, 0.7472], ["O", 0.7531, 0.9881, 0.5322], ["Ti", 0.4996, 0.1678, 0.8081], ["O", 0.3072, 0.9363, 0.6789], ["O", 0.6849, 0.7956, 0.8326], ["O", 0.2929, 0.8521, 0.6062], ["Ti", 0.4509, 0.739, 0.7395], ["O", 0.5148, 0.9757, 0.9214], ["Ti", 0.6668, 0.0895, 0.6314], ["O", 0.1805, 0.1325, 0.4612], ["O", 0.618, 0.1927, 0.5582], ["O", 0.1311, 0.6159, 0.9669], ["O", 0.9169, 0.985, 0.6967], ["O", 0.558, 0.8562, 0.7238], ["O", 0.9979, 0.4129, 0.775], ["O", 0.5351, 0.6486, 0.7794], ["O", 0.9541, 0.8941, 0.5618], ["O", 0.6397, 0.1561, 0.7649], ["O", 0.4846, 0.7337, 0.9444], ["Ti", 0.6803, 0.9647, 0.8349], ["O", 0.0015, 0.3335, 0.9485], ["Ti", 0.9211, 0.08, 0.5488], ["O", 0.6619, 0.1312, 0.9739], ["O", 0.2518, 0.5055, 0.546], ["O", 0.8491, 0.6169, 0.8058], ["Ti", 0.2533, 0.0816, 0.7039], ["O", 0.0031, 0.5173, 0.559], ["O", 0.1306, 0.5069, 0.8797], ["O", 0.1473, 0.3832, 0.6192], ["O", 0.5889, 0.244, 0.6358], ["O", 0.7337, 0.7205, 0.5649], ["O", 0.3465, 0.1097, 0.8198], ["Ti", 0.9844, 0.0197, 0.6463], ["Ti", 0.1447, 0.0721, 0.8596], ["O", 0.2178, 0.2574, 0.7338], ["Ti", 0.3544, 0.8202, 0.505], ["O", 0.6635, 0.0647, 0.6874], ["O", 0.4152, 0.0936, 0.7315], ["Ti", 0.3539, 0.938, 0.8227], ["O", 0.4592, 0.3195, 0.7886], ["O", 0.0232, 0.0067, 0.8904], ["O", 0.9408, 0.7787, 0.866], ["Ti", 0.9037, 0.4084, 0.5226], ["O", 0.2446, 0.7617, 0.9038], ["Ti", 0.3401, 0.3765, 0.5274], ["O", 0.1065, 0.1285, 0.6631], ["O", 0.6552, 0.5457, 0.9629], ["Ti", 0.0765, 0.6392, 0.5122], ["O", 0.1473, 0.2244, 0.8822], ["Ti", 0.1534, 0.8, 0.7738], ["O", 0.5443, 0.9851, 0.6152], ["O", 0.3814, 0.4942, 0.9534], ["Zr", 0.6229, 0.6172, 0.5253], ["Ti", 0.6157, 0.0792, 0.5158], ["O", 0.5906, 0.5865, 0.4581], ["O", 0.8338, 0.0707, 0.615], ["Ti", 0.8583, 0.7767, 0.8164], ["O", 0.0697, 0.0809, 0.5829], ["Ti", 0.3502, 0.371, 0.7486], ["O", 0.7153, 0.7565, 0.4879], ["Ti", 0.2421, 0.761, 0.6671], ["O", 0.493, 0.9665, 0.4965], ["Ti", 0.1455, 0.5293, 0.5937], ["O", 0.3957, 0.1938, 0.5029], ["O", 0.5812, 0.5787, 0.878], ["Ti", 0.7575, 0.2666, 0.7477], ["Ti", 0.1002, 0.2775, 0.7775], ["O", 0.3705, 0.5859, 0.8422], ["Ti", 0.5612, 0.021, 0.733], ["O", 0.8112, 0.97, 0.8005], ["O", 0.6598, 0.1484, 0.4669], ["O", 0.9758, 0.7695, 0.9417], ["O", 0.3403, 0.8226, 0.7744], ["O", 0.9695, 0.0476, 0.4956], ["Ti", 0.5175, 0.5721, 0.9327], ["O", 0.4451, 0.3896, 0.7011], ["O", 0.3413, 0.8964, 0.9756], ["Ti", 0.8221, 0.8186, 0.5325], ["O", 0.719, 0.3598, 0.7012], ["O", 0.2102, 0.3572, 0.8095], ["Ti", 0.237, 0.5312, 0.8176], ["O", 0.076, 0.8803, 0.6356], ["O", 0.9804, 0.8322, 0.7763], ["O", 0.5101, 0.4432, 0.5319], ["O", 0.0341, 0.4929, 0.4828], ["O", 0.3016, 0.525, 0.762], ["O", 0.5311, 0.9834, 0.798], ["Ti", 0.8775, 0.4528, 0.8114], ["Ti", 0.1275, 0.8759, 0.5782], ["Zr", 0.2026, 0.2119, 0.6094], ["O", 0.5973, 0.1409, 0.856], ["O", 0.3847, 0.6955, 0.6883], ["O", 0.7465, 0.3714, 0.7914], ["O", 0.4858, 0.2328, 0.9375], ["Ti", 0.3711, 0.8741, 0.9145], ["O", 0.7544, 0.9789, 0.8884], ["Ti", 0.549, 0.3413, 0.5799], ["O", 0.4442, 0.8241, 0.8576], ["Zr", 0.9641, 0.0177, 0.7568], ["O", 0.1404, 0.6697, 0.8125], ["O", 0.3322, 0.1479, 0.6518], ["Zr", 0.0939, 0.6813, 0.8993], ["Ti", 0.5176, 0.6744, 0.8367], ["O", 0.2324, 0.9286, 0.5249], ["O", 0.1435, 0.0017, 0.7395], ["O", 0.1598, 0.7545, 0.7187], ["O", 0.3511, 0.3945, 0.4615], ["Ti", 0.0543, 0.356, 0.8953], ["O", 0.1414, 0.1123, 0.9753], ["O", 0.1848, 0.9227, 0.8198], ["Ti", 0.2654, 0.1151, 0.5197], ["O", 0.5895, 0.4667, 0.6184], ["O", 0.3871, 0.3174, 0.5838], ["O", 0.1992, 0.2607, 0.5395], ["Ti", 0.3775, 0.9913, 0.6238], ["O", 0.4604, 0.7194, 0.5295], ["O", 0.2204, 0.7033, 0.4821], ["Ti", 0.8998, 0.9156, 0.9132], ["O", 0.8617, 0.9601, 0.9652], ["O", 0.2918, 0.9925, 0.8849], ["O", 0.9, 0.2515, 0.5436], ["O", 0.3173, 0.0799, 0.5773], ["O", 0.1284, 0.7165, 0.5631], ["O", 0.7601, 0.4812, 0.5285], ["Ti", 0.587, 0.1151, 0.9173], ["O", 0.3742, 0.8447, 0.4458]]}, "structure_after_r2scan": {"lattice_angstrom": [[10.9, 0.0, 0.0], [0.0, 10.9, 0.0], [0.0, 0.0, 31.378]], "sites_fractional": [["Ga", 0.036, 0.0482, 0.4434], ["Ga", 0.2683, 0.2589, 0.434], ["Ga", 0.9702, 0.4599, 0.4309], ["Ga", 0.2452, 0.7472, 0.4257], ["Ga", 0.4846, 0.9739, 0.4371], ["Ga", 0.7532, 0.2505, 0.4342], ["Ga", 0.4759, 0.4828, 0.4335], ["Ga", 0.7017, 0.7038, 0.4337], ["P", 0.1243, 0.3669, 0.3903], ["P", 0.3836, 0.1213, 0.3927], ["P", 0.111, 0.8836, 0.3948], ["P", 0.3678, 0.6151, 0.3873], ["P", 0.6179, 0.3683, 0.3918], ["P", 0.8824, 0.1236, 0.3936], ["P", 0.6229, 0.8674, 0.3926], ["P", 0.8652, 0.6163, 0.394], ["Ga", 0.998, 0.2458, 0.3468], ["Ga", 0.2479, 0.9992, 0.3495], ["Ga", 0.9931, 0.7494, 0.3499], ["Ga", 0.2427, 0.4937, 0.3457], ["Ga", 0.5003, 0.2456, 0.347], ["Ga", 0.7528, 0.9972, 0.3497], ["Ga", 0.4967, 0.7478, 0.3471], ["Ga", 0.744, 0.4951, 0.3479], ["P", 0.125, 0.125, 0.304], ["P", 0.375, 0.375, 0.304], ["P", 0.125, 0.625, 0.304], ["P", 0.375, 0.875, 0.304], ["P", 0.625, 0.125, 0.304], ["P", 0.875, 0.375, 0.304], ["P", 0.625, 0.625, 0.304], ["P", 0.875, 0.875, 0.304], ["Ga", 0.0, 0.0, 0.2605], ["Ga", 0.25, 0.25, 0.2605], ["Ga", 0.0, 0.5, 0.2605], ["Ga", 0.25, 0.75, 0.2605], ["Ga", 0.5, 0.0, 0.2605], ["Ga", 0.75, 0.25, 0.2605], ["Ga", 0.5, 0.5, 0.2605], ["Ga", 0.75, 0.75, 0.2605], ["P", 0.125, 0.375, 0.2171], ["P", 0.375, 0.125, 0.2171], ["P", 0.125, 0.875, 0.2171], ["P", 0.375, 0.625, 0.2171], ["P", 0.625, 0.375, 0.2171], ["P", 0.875, 0.125, 0.2171], ["P", 0.625, 0.875, 0.2171], ["P", 0.875, 0.625, 0.2171], ["Ga", 0.0, 0.25, 0.1737], ["Ga", 0.25, 0.0, 0.1737], ["Ga", 0.0, 0.75, 0.1737], ["Ga", 0.25, 0.5, 0.1737], ["Ga", 0.5, 0.25, 0.1737], ["Ga", 0.75, 0.0, 0.1737], ["Ga", 0.5, 0.75, 0.1737], ["Ga", 0.75, 0.5, 0.1737], ["P", 0.125, 0.125, 0.1303], ["P", 0.375, 0.375, 0.1303], ["P", 0.125, 0.625, 0.1303], ["P", 0.375, 0.875, 0.1303], ["P", 0.625, 0.125, 0.1303], ["P", 0.875, 0.375, 0.1303], ["P", 0.625, 0.625, 0.1303], ["P", 0.875, 0.875, 0.1303], ["Ga", 0.997, 0.0024, 0.0864], ["Ga", 0.2537, 0.254, 0.0852], ["Ga", 0.007, 0.4945, 0.0849], ["Ga", 0.246, 0.7533, 0.0875], ["Ga", 0.5018, 0.0004, 0.0866], ["Ga", 0.7528, 0.2498, 0.0875], ["Ga", 0.4949, 0.5042, 0.086], ["Ga", 0.7485, 0.7518, 0.0856], ["P", 0.144, 0.3848, 0.0387], ["P", 0.3826, 0.1283, 0.0427], ["P", 0.1179, 0.872, 0.0435], ["P", 0.374, 0.6392, 0.0428], ["P", 0.6175, 0.3661, 0.0438], ["P", 0.8913, 0.1449, 0.044], ["P", 0.6272, 0.8811, 0.0402], ["P", 0.8812, 0.626, 0.0415], ["Ga", 0.0446, 0.2388, 0.9948], ["Ga", 0.2374, 0.0128, 0.0048], ["Ga", 0.0233, 0.7308, 0.9962], ["Ga", 0.2564, 0.5301, 0.9918], ["Ga", 0.5234, 0.2263, 0.9949], ["Ga", 0.7587, 0.0235, 0.0058], ["Ga", 0.4631, 0.7943, 0.0001], ["Ga", 0.7329, 0.5094, 0.0096], ["O", 0.9488, 0.7345, 0.5011], ["O", 0.9115, 0.3811, 0.8635], ["O", 0.1787, 0.6315, 0.6389], ["Ti", 0.5801, 0.3855, 0.6686], ["O", 0.0632, 0.1406, 0.8083], ["O", 0.8631, 0.3551, 0.4608], ["O", 0.9081, 0.2064, 0.7481], ["O", 0.7511, 0.9899, 0.5334], ["Ti", 0.4993, 0.1738, 0.8083], ["O", 0.305, 0.9406, 0.68], ["O", 0.6848, 0.8046, 0.8334], ["O", 0.2896, 0.8522, 0.608], ["Ti", 0.4463, 0.7468, 0.7393], ["O", 0.5123, 0.9819, 0.9215], ["Ti", 0.6631, 0.0925, 0.6314], ["O", 0.1788, 0.1327, 0.4619], ["O", 0.6152, 0.193, 0.5593], ["O", 0.128, 0.6196, 0.9674], ["O", 0.9142, 0.9913, 0.6982], ["O", 0.5539, 0.863, 0.724], ["O", 0.0014, 0.4228, 0.7787], ["O", 0.5301, 0.6569, 0.7797], ["O", 0.9512, 0.896, 0.5628], ["O", 0.6381, 0.1636, 0.7647], ["O", 0.4822, 0.7387, 0.9442], ["Ti", 0.6796, 0.9735, 0.8357], ["O", 0.9992, 0.3403, 0.9499], ["Ti", 0.9173, 0.0826, 0.5492], ["O", 0.6607, 0.1299, 0.9755], ["O", 0.2472, 0.5057, 0.5471], ["O", 0.8483, 0.622, 0.809], ["Ti", 0.2504, 0.0862, 0.7041], ["O", 0.9989, 0.5198, 0.5597], ["O", 0.124, 0.513, 0.8798], ["O", 0.142, 0.3841, 0.6196], ["O", 0.5828, 0.246, 0.6364], ["O", 0.7299, 0.7224, 0.5655], ["O", 0.3464, 0.1151, 0.8211], ["Ti", 0.9804, 0.0225, 0.6473], ["Ti", 0.1431, 0.0779, 0.8613], ["O", 0.2158, 0.2625, 0.7347], ["Ti", 0.3488, 0.8191, 0.5059], ["O", 0.6611, 0.0703, 0.6875], ["O", 0.4121, 0.0994, 0.7326], ["Ti", 0.3505, 0.9442, 0.8228], ["O", 0.457, 0.3247, 0.7891], ["O", 0.0203, 0.0134, 0.8917], ["O", 0.9397, 0.7878, 0.8665], ["Ti", 0.9002, 0.4099, 0.5229], ["O", 0.2399, 0.7701, 0.9048], ["Ti", 0.3362, 0.3768, 0.5278], ["O", 0.1026, 0.132, 0.6636], ["O", 0.652, 0.5522, 0.9632], ["Ti", 0.0729, 0.6405, 0.513], ["O", 0.1429, 0.2327, 0.883], ["Ti", 0.1494, 0.8096, 0.7728], ["O", 0.5401, 0.988, 0.616], ["O", 0.3794, 0.499, 0.9528], ["Zr", 0.6196, 0.6188, 0.5257], ["Ti", 0.6139, 0.0801, 0.5165], ["O", 0.5894, 0.5873, 0.4592], ["O", 0.8303, 0.0737, 0.6158], ["Ti", 0.8565, 0.7828, 0.8173], ["O", 0.0649, 0.0832, 0.5836], ["Ti", 0.3479, 0.3759, 0.749], ["O", 0.7129, 0.7576, 0.4886], ["Ti", 0.2392, 0.7639, 0.6664], ["O", 0.4915, 0.9685, 0.4978], ["Ti", 0.1408, 0.5301, 0.5941], ["O", 0.3917, 0.1959, 0.5042], ["O", 0.5772, 0.5859, 0.8776], ["Ti", 0.7559, 0.2742, 0.7471], ["Ti", 0.1012, 0.2843, 0.7793], ["O", 0.364, 0.5952, 0.8425], ["Ti", 0.5585, 0.0278, 0.7332], ["O", 0.8118, 0.9828, 0.8025], ["O", 0.6592, 0.1499, 0.468], ["O", 0.9698, 0.7715, 0.9423], ["O", 0.3372, 0.8328, 0.7741], ["O", 0.9672, 0.0494, 0.4962], ["Ti", 0.515, 0.5774, 0.9326], ["O", 0.4428, 0.393, 0.7015], ["O", 0.3408, 0.8999, 0.9765], ["Ti", 0.818, 0.8201, 0.533], ["O", 0.717, 0.366, 0.7004], ["O", 0.2128, 0.3619, 0.8108], ["Ti", 0.2326, 0.5379, 0.8169], ["O", 0.0738, 0.8843, 0.6365], ["O", 0.9765, 0.8402, 0.7771], ["O", 0.5058, 0.444, 0.5324], ["O", 0.0311, 0.4936, 0.4839], ["O", 0.3004, 0.5306, 0.7621], ["O", 0.5314, 0.9902, 0.7982], ["Ti", 0.8759, 0.4573, 0.8133], ["Ti", 0.122, 0.8789, 0.5784], ["Zr", 0.1978, 0.2138, 0.6096], ["O", 0.5984, 0.1456, 0.8559], ["O", 0.3817, 0.6998, 0.6884], ["O", 0.7464, 0.3785, 0.7908], ["O", 0.4919, 0.2375, 0.9373], ["Ti", 0.3678, 0.8806, 0.9155], ["O", 0.7511, 0.9878, 0.8905], ["Ti", 0.545, 0.3427, 0.5798], ["O", 0.4401, 0.8319, 0.858], ["Zr", 0.9617, 0.0269, 0.7582], ["O", 0.1386, 0.6771, 0.8106], ["O", 0.328, 0.1511, 0.6524], ["Zr", 0.09, 0.6866, 0.9003], ["Ti", 0.5112, 0.6814, 0.8369], ["O", 0.2283, 0.9293, 0.526], ["O", 0.1415, 0.0061, 0.7407], ["O", 0.1563, 0.7606, 0.7185], ["O", 0.3488, 0.3949, 0.4625], ["Ti", 0.0487, 0.3624, 0.8963], ["O", 0.1399, 0.1155, 0.976], ["O", 0.1821, 0.9299, 0.8211], ["Ti", 0.261, 0.1161, 0.5198], ["O", 0.5845, 0.4688, 0.6184], ["O", 0.3835, 0.3172, 0.5844], ["O", 0.195, 0.2616, 0.5401], ["Ti", 0.3731, 0.9933, 0.6246], ["O", 0.4563, 0.7191, 0.53], ["O", 0.2173, 0.7041, 0.4827], ["Ti", 0.8969, 0.9211, 0.9141], ["O", 0.8651, 0.964, 0.9666], ["O", 0.287, 0.001, 0.887], ["O", 0.8966, 0.2536, 0.5447], ["O", 0.3112, 0.0802, 0.5781], ["O", 0.1244, 0.7188, 0.564], ["O", 0.7569, 0.4824, 0.5296], ["Ti", 0.5913, 0.1179, 0.9175], ["O", 0.3699, 0.8477, 0.4472]]}, "definitions": "The barrier for holes is the channel's valence edge less the insulator's, and that for electrons is the insulator's conduction edge less the channel's. By our own rule, the glass's valence edge passes over one filled level for every 20 anions, which in oxides usually puts it 0.2 to 0.7 eV under the highest, and with nitrogen can put it further. Its conduction edge passes over up to as many empty levels that are spread over fewer than ten atoms.", "run_times": ["r²SCAN and HSE06 on the channel's crystal in our DFT code (8 atoms): 15 s on 16 vCPUs (AMD EPYC).", "melt, quench and vibrations of the glass with PET-MAD, 6 runs (102 atoms): 1,871 to 3,181 s each on 4 vCPUs (AMD EPYC).", "r²SCAN relaxation of the glass in our DFT code, 6 runs (102 atoms): 281 to 571 s each on 16 vCPUs (AMD EPYC, Intel Xeon).", "levels of the glass in our DFT code, once with HSE06 and twice with dielectric-dependent PBE0, 6 runs (102 atoms): 290 to 470 s each on 16 vCPUs (AMD EPYC, Intel Xeon).", "melt and quench of the insulator on the channel with PET-MAD, 10 runs (220 atoms): 668 to 1,738 s each on 16 vCPUs (AMD EPYC, Intel Xeon).", "r²SCAN relaxation of the stack in our DFT code, 10 runs (220 atoms): 208 to 366 s each on 16 vCPUs (Intel Xeon)."]}